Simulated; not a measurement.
{"formula": "Na4P2Se6", "space_group": "Cmce", "property": "orbital make-up of the electronic states", "method": {"name": "r²SCAN+rVV10, with Löwdin's projections of the states", "program": "our DFT code", "known_error": "In our tests on 61 crystals, our DFT code and VASP agreed within 0.05 eV on a centre and 1 point on a share nine times in ten, but another choice of orbitals often changes a share by 10 to 60% of itself, and typically moves a centre by 0.1 eV, or by 0.3 for an early metal's d and 0.7 for a metal's p."}, "notes": ["Our DFT code projects the states on free atoms' orbitals, made orthogonal by Löwdin's method, and our own script averages over energy, so counts and shares are approximate.", "A shell's centre is the mean energy of the middle 80% of its filled states, over all its element's atoms, and its marks are the means around their 10% and 90% points. Its count includes its share of the bonds, so a formally empty shell has one too.", "Energies are from the valence-band top, and states are counted down to −17 eV. A shell may have gaps between its marks, so its centre is a mean and needn't be a level. Weight in a distant band can pull a mark far out, and the centre too.", "The shares of the highest filled and the lowest empty state are means over any states that are degenerate with them. Those within 0.3 eV can differ, since a flatter band nearby can outweigh that state.", "These states are calculated without spin–orbit coupling, which would split Se 4p.", "The remaining notes are on the crystal's structure and ground state.", "The gap in r²SCAN+rVV10 is typically 20 to 30% too narrow, by our tests."], "caution": "Some of these results are doubtful; see the notes after them.", "structure": {"cell": {"a": 11.705, "b": 13.168, "c": 7.952}, "sites": [["Na", "8e", 0.25, 0.0277, 0.25], ["Na", "8f", 0, 0.1849, 0.6541], ["P", "8f", 0, 0.0792, 0.0528], ["Se", "8f", 0, 0.0548, 0.3255], ["Se", "16g", 0.1549, 0.1551, 0.964]], "relaxed_in": "r²SCAN+rVV10", "starting_structure": "a calculated one from the Materials Project"}, "values": {"filled_shells": {"P 3p": {"electrons_per_atom": 3.1, "centre_eV": null, "lower_mark_eV": null, "upper_mark_eV": -2.6}, "Se 4p": {"electrons_per_atom": 4.7, "centre_eV": -1.72, "lower_mark_eV": -5.1, "upper_mark_eV": -0.3}}, "shares_within_0.3_eV_of_the_valence_band_top_percent": {"Se 4p": 97, "P 3p": 1, "the rest": 2}, "shares_within_0.3_eV_of_the_conduction_band_bottom_percent": {"Se 4p": 50, "P 3p": 10, "the rest": 40}, "shares_of_the_highest_filled_state_percent": {"Se 4p": 99, "the rest": 1}, "shares_of_the_lowest_empty_state_percent": {"Se 4p": 54, "P 3p": 3, "the rest": 43}}, "ground_state": {"method": "r²SCAN+rVV10", "program": "our DFT code", "energy_above_hull_meV_per_atom": 0, "magnetic_order": "none"}, "notes_on_the_results": {"notes": ["Part of P 3p lies far down, among the s bands, which pull its lower mark down to −12.5 eV, and can pull its centre too, which comes out at −6.18 eV, so neither is given as a value.", "The rest of the states lies in shells that aren't named, such as most elements' outer s, or in no orbital, as between the atoms. At the conduction-band bottom it is so large that the named shells are a poor description. Most metals' empty p shells aren't projected on, so their neighbours' counts and shares take in part of that weight."]}, "run_times": {"this_property": ["Our DFT code, r²SCAN+rVV10 single point with density of states (24 atoms, 36 k-points, 7×7×7 k-mesh for the density of states): 57 s on 16 vCPUs (AMD EPYC)."]}}